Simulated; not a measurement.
{"formula": "Ca3ZrSi2O9", "space_group": "P2_1/c", "property": "point defect", "of": {"defect": "Ca on Zr's site"}, "method": {"name": "r²SCAN supercell at one k-point, searched from several starting structures in PBEsol, relaxed in VASP, given its energies by single points in our DFT code, corrected for its size, and set against HSE06's band edges", "program": "VASP 6.6.1 for the supercells' structures, with our DFT code for their energies, our DFT code for the band edges and the permittivity, and pydefect 0.10.1 for the correction", "known_error": "This sort of defect wasn't checked systematically, but donors' levels deeper than 0.1 eV were 0.4 eV from measured ones on average, and anion vacancies' 0.6 eV; formation energies were 0.5 eV off for Schottky and Frenkel pairs, nearly all in halides, and a like calculation of neutral oxygen vacancies was 0.8 eV off. All those tests but the oxygen vacancies' had VASP's energies for the supercells, and not our DFT code's. The cells weren't relaxed again in our DFT code, which would usually change the energies only slightly. A capture's relaxation and emission peak are more sensitive to that."}, "notes": ["Charges from +2 to −2 were calculated, in a supercell of 120 atoms whose images lie 12.6 Å apart. There, at one mean-value k-point, away from Γ, VASP relaxed 21 defect structures with PBEsol, and then, with r²SCAN, the best at each charge that the defect held. A relaxation stops, often at its first step in the second functional, once it is predicted to gain under 4 meV more in the first or 8 meV in the second, and that gain is counted. One that runs out of steps may have up to 50 meV left. The size correction (after Kumagai and Oba) uses a static permittivity of 10.1 to 12.6 by axis.", "The remaining notes are on the crystal's structure and ground state.", "The gap in r²SCAN is typically 20 to 30% too narrow, by our tests."], "caution": "Some of these results are doubtful; see the notes after them.", "structure": {"cell": {"a": 7.374, "b": 10.181, "c": 10.425, "beta": 91.09}, "sites": [["Ca", "4e", 0.1183, 0.1721, 0.0883], ["Ca", "4e", 0.3646, 0.0788, 0.3871], ["Ca", "4e", 0.3732, 0.6955, 0.4003], ["Zr", "4e", 0.1228, 0.5643, 0.1149], ["Si", "4e", 0.1674, 0.6234, 0.6833], ["Si", "4e", 0.4017, 0.1352, 0.809], ["O", "4e", 0.0856, 0.0047, 0.2532], ["O", "4e", 0.095, 0.111, 0.511], ["O", "4e", 0.1063, 0.7363, 0.2436], ["O", "4e", 0.1418, 0.6191, 0.5308], ["O", "4e", 0.3061, 0.5002, 0.2631], ["O", "4e", 0.3425, 0.6083, 0.0154], ["O", "4e", 0.3557, 0.235, 0.2246], ["O", "4e", 0.3792, 0.1679, 0.9585], ["O", "4e", 0.3834, 0.6063, 0.7265]], "relaxed_in": "r²SCAN", "starting_structure": "a measured one from the Crystallography Open Database"}, "values": {"host_band_gap_eV": 6.33, "stable_charges": null, "transition_levels": [{"charges": "+1/0", "above_valence_band_eV": null, "below_conduction_band_eV": null}, {"charges": "0/-1", "above_valence_band_eV": null, "below_conduction_band_eV": null}, {"charges": "-1/-2", "above_valence_band_eV": 1.89, "below_conduction_band_eV": 4.44}], "formation_energy_with_fermi_level_at_valence_band_top_eV": {"+1": 2.15, "0": null, "-1": 4.79, "-2": 6.68}, "formation_energy_with_fermi_level_in_mid_gap_eV": 0.35, "growth_for_these_energies": {"favours_the_defect": "most", "chemical_potentials_from_elements_at_0_K_eV": {"Ca": -5.69, "Zr": -9.03}, "in_equilibrium_with": ["O₂ gas at 1000 K and 1 bar", "solid Ca₂SiO₄ from the Materials Project"]}, "opposite_growth": {"chemical_potentials_from_elements_at_0_K_eV": {"Ca": -2.37, "Zr": -1.91}, "in_equilibrium_with": ["solid ZrO₂ from the Materials Project", "solid CaSiO₃ from the Materials Project", "solid ZrSi from the Materials Project"], "adds_to_formation_energy_eV": 3.79}, "unpaired_electrons": {"+1": 1, "0": 0, "-1": 1, "-2": 0}, "capture_of_a_carrier": {"charge_before": -1, "captures": "electron", "zero_phonon_line_eV": 4.44, "relaxation_energy_eV": null, "mean_phonon_energy_meV": null, "huang_rhys_factor": null, "classical_barrier_to_nonradiative_capture_eV": null, "emission_peak_if_radiative_eV": null, "emission_width_at_300_K_eV": null}}, "ground_state": {"method": "r²SCAN", "program": "our DFT code", "energy_above_hull_meV_per_atom": 0, "magnetic_order": "none"}, "notes_on_the_results": {"notes": ["Aligned by the mean electrostatic potential, HSE06's valence-band top lies 0.77 eV below r²SCAN's, and its conduction-band bottom 0.36 eV above r²SCAN's, whose gap is 5.21 eV with the supercell's settings. Unless it is said below, a deep level stays put while those edges move, so its depth changes by that edge's shift.", "The formation energies and levels are from single points in our DFT code with r²SCAN, at the same k-point, on the structures that VASP relaxed: the perfect cell's and the defect's at charges of +2, +1, 0, −1 and −2. The elements' energies are our DFT code's too, as the chemical potentials are. The structures, the spins, the orbitals that decide which states count and the relaxation that follows a capture are VASP's. So are r²SCAN's own gap and band edges above, and the energy by which the perfect crystal traps a carrier, which therefore compares only roughly with the energies here.", "At a charge of −2, it has 6 O at 2.26 to 2.40 Å, where Zr had 6 O at 1.99 to 2.21 Å. At a charge of −1, with one unpaired electron and 84% of the atoms' spin on one O, it has 6 O at 2.23 to 2.39 Å, where Zr had 6 O at 1.99 to 2.21 Å. At a charge of +1, with one unpaired electron and 89% of the atoms' spin on two O, it has 6 O at 2.17 to 2.50 Å, where Zr had 6 O at 1.99 to 2.21 Å (of which 1 O is now 2.98 Å away), and lies 0.5 Å off the site, and one O atom has moved 1.9 Å off its site, and two O have formed a bond of 1.33 Å.", "At a charge of +2 it or the atoms near it can rearrange, but the best such structure that was found misses being stable by 0.11 eV where it comes nearest: it has 7 O at 2.16 to 2.56 Å, where Zr had 6 O at 1.99 to 2.21 Å, and lies 0.5 Å off the site, and 2 O atoms have moved 0.8 Å off their sites, and two O have formed a bond of 1.39 Å.", "At a charge of −1 the defect can capture an electron from the conduction-band bottom, which frees 4.44 eV. The energy that the atoms then give to phonons is too sensitive to the small forces that were left on the initial structure, so it isn't given, and nor is what follows from it. Any error in HSE06's gap passes into these energies. The electron is taken from its band's edge, though by this method it first traps itself in this crystal, by 1.03 eV, which would lower the zero-phonon line by as much.", "The closed shell at a charge of 0 came out unstable beside a stable open one, from whose structure it wasn't started. So a lower form or spin of it may have been missed, and its energy and levels aren't settled.", "These numbers aren't settled, and are only for information. The charges that came out stable are +1, −1 and −2. With the Fermi level at the valence-band top, the formation energy came out at 2.26 eV at a charge of +2 and 3.64 eV at 0. Counted from the valence-band top, the runs put the level (+1/−1) at 1.32 eV.", "O₂ is taken as no richer than at 1000 K and 1 bar, and all else is at 0 K. With the Fermi level less than 2.99 eV below the conduction-band bottom its energy is below zero, so it would form until it had pushed the Fermi level back.", "Its structure at a charge of 0 isn't described here, and may differ by bonds that are broken or made. Only the nearest neighbours are listed, so longer bonds may be left out. HSE06 often makes so wide a gap too narrow, by a few tenths of an eV or, in the widest, by over 2 eV, so levels may lie further from one edge or both than is given, and one just inside the true gap may be missed. The edges' error also passes into the formation energies of charged states, and of those with a shallow or localised carrier."]}, "run_times": {"this_property": ["Our DFT code, r²SCAN single point (60 atoms, 12 k-points): 11 s on 16 vCPUs (AMD EPYC).", "Our DFT code, HSE06 single point with band energies (60 atoms, 12 k-points, bands at 4 k-points): 5.7 min on 32 vCPUs (AMD EPYC).", "Our DFT code, r²SCAN single point with band energies (60 atoms, 36 k-points, bands at 4 k-points): 20 s on 16 vCPUs (AMD EPYC).", "Our DFT code, r²SCAN DFPT Γ-point phonons, permittivity and Born charges with their ground state (60 atoms, 12 k-points, further k-points of its own for the field's response): 5.7 min on 16 vCPUs (AMD EPYC).", "pydefect, finite-size charge corrections, 22 runs: 2 to 4 s each on 4 vCPUs, summing to 57 s.", "Our DFT code, r²SCAN single point, 6 runs (120 atoms, 1 k-point): from 95 s to 5.9 min (spin-polarised, charged cell) on 4 vCPUs (Intel Xeon), summing to 20 min.", "Its runs, timed or not, include those on the perfect crystal, and any on an element, but not those behind its hull of competing phases."]}}